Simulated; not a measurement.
{"formula": "RbGeBrF2", "space_group": "P2_1/m", "property": "Bader charges", "method": {"name": "r²SCAN+rVV10, with Bader's analysis of the density", "program": "our DFT code", "known_error": "In our tests on over 100 crystals, our DFT code's and VASP's mean charges of an element differed by 0.01 e in the median, and by about 0.3 e at most, in perchlorates, where our DFT code's match a calculation with all the electrons."}, "notes": ["A Bader charge is not an oxidation state: in a salt it's usually smaller, and in an alloy it also counts how the atoms share the space.", "Our own script averages the atoms' charges, and gives any maximum of the density on a bond between two like atoms of a non-metal or metalloid to those atoms.", "The remaining notes are on the crystal's structure and ground state.", "The gap of a halide in r²SCAN+rVV10 is typically 25 to 35% too narrow, by our tests."], "values": {"mean_charges_e": {"Rb": 0.89, "Ge": 1.31, "Br": -0.65, "F": -0.78}, "mean_basin_volumes_Å3": {"Rb": 27.3, "Ge": 20.6, "Br": 38.9, "F": 17.0}}, "structure": {"cell": {"a": 5.848, "b": 6.306, "c": 7.277, "beta": 111.62}, "sites": [["Rb", "2e", 0.151, 0.25, 0.3391], ["Ge", "2e", 0.3498, 0.25, 0.8891], ["Br", "2e", 0.759, 0.25, 0.8282], ["F", "4f", 0.2289, 0.0425, 0.7037]], "relaxed_in": "r²SCAN+rVV10", "starting_structure": "a calculated one, made by putting other elements into a structure from the Materials Project or the Crystallography Open Database and relaxing it with the learned potential PET-OMat"}, "ground_state": {"method": "r²SCAN+rVV10", "program": "our DFT code", "energy_above_hull_meV_per_atom": 73, "magnetic_order": "none"}, "notes_on_the_results": {"notes": ["The basins leave out 3% of the cell, where the density is under 0.001 electrons per bohr³."]}, "run_times": {"this_property": ["Our DFT code, r²SCAN+rVV10 single point with Bader charges (10 atoms, 150 k-points): 35 s on 4 vCPUs (Intel Xeon)."]}}